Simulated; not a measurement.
{"material": "Sn(100) on TaN-ended TaN(11−21) (ε-TaN structure)", "family": "metal films on conducting carbides and nitrides", "design": {"metal": "Sn(100)", "substrate": "epsilon-TaN(11-21):TaN"}, "interface": "Sn(100) on TaN-ended TaN(11−21) (ε-TaN structure)", "metal_structure": "β-tin", "model": "A clean film on a clean face, at 0 K. It is strained to a common cell with at least six of its atoms to a layer, and never to a smaller one or a multiple of that, even where the two lattices match, so it usually meets the face at many different sites. The work of adhesion is the work to part them, or twice the metal's surface energy if that is less. The contact angle follows from it by the Young–Dupré equation.", "method": "r²SCAN+rVV10 with PAW at 450 eV, in the DFT code. The learned potential PET-MAD searched for the face's reconstruction and the film's placing, and DFT relaxed the lowest that it found, with the ceramic's lower half held and the film's outer layers rigid. There is no dipole correction. Each material's crystal and surface energy, and an insulator's band edges, were calculated once beforehand, and aren't among this design's timed runs.", "check_against_measurements": {"summary": "The work of adhesion was compared with published wetting, mostly read at second hand (Samsonov 1980, Xiao 1996, Nicholas 1998, Frage 2002, and others). Nearly all is of liquid drops, whose works were divided by 0.78, the median ratio of the liquids' measured tensions to the calculated surface energies. Only six pairs on these crystals were scored, too few for a verdict. Changes between Ag, Cu, Co and Ni on TiN were 0.89 J/m² off, against 1.68 for predicting none. The one change of substrate was 2.7 J/m² off, against a single doubtful angle for Co on ZrN, so the least change is supported only for a change of metal. On TiN and TiC, Ag, Cu, Co and Sn came out 0.5 to 1.2 J/m² too high. Pairs that reacted in the laboratory or were disputed were left out, though some are allowed here, such as Co on TiC. The angle was not scored, and the height is unchecked. Those six are all on the rock salt structure. Two that were found later, Cu on Mo₂C and Ag on Ti₂SnC, were missed by 0.1 and 0.2 J/m². The second was calculated to wet fully, so its value is just twice silver's surface energy. The other structures are unchecked, as are films of Sb, Bi and compounds.", "properties": {"work of adhesion": {"bar": "missed, with an error in a change of 1.30 J/m² where at most 0.45 was allowed, on 4 independent changes where 8 were needed", "least_change_taken_as_resolved": "1.5 J/m²"}}}, "known_limit": "The work to part is the strained film's, while the metal's surface energy is the unstrained one. The contact angle, the cap on the work of adhesion and any interface energy therefore mix the two, and may be biased where the strain changes the film's area by over 5%, as it does in this cell. The size of that bias wasn't calculated.", "warnings": ["This face's ending names its highest atoms, or an ionic crystal's highest cation, which needn't make up its whole outer plane."], "caution": "Some of these results are doubtful; see the notes after them.", "work_of_adhesion_J_per_m2": 1.19, "work_to_part_J_per_m2": 1.79, "work_to_part_before_sides_relax_J_per_m2": 2.18, "work_to_part_by_PET_MAD_J_per_m2": 1.37, "given_back_as_sides_relax_J_per_m2": {"film": 0.18, "ceramic": 0.21}, "contact_angle_degrees": 0, "metal_surface_energy_J_per_m2": 0.59, "ceramic_surface_energy_mean_of_both_faces_J_per_m2": 3.29, "first_layer_above_highest_ceramic_atom_angstrom": 2.51, "first_layer_to_nearest_ceramic_atom": {"Sn–Ta": {"least_angstrom": 2.87, "mean_angstrom": 3.04, "film_atoms": 12, "film_atoms_near_the_least": 10, "near_means_within_angstrom": 0.35}, "Sn–N": {"least_angstrom": 3.12, "mean_angstrom": 3.24, "film_atoms": 12, "film_atoms_near_the_least": 12, "near_means_within_angstrom": 0.35}}, "in_the_top_angstrom_of_a_cell_of_the_bare_face": "3 N and 3 Ta", "area_angstrom2": 105.0, "film_principal_strains": [0.0057, -0.06], "angle_as_laid_between_film_shortest_in_plane_bond_and_face_shortest_repeat_degrees": 4.7, "k_mesh": [4, 2, 1], "crystals": ["TaN is indexed in P-62m, with a = 5.189 Å, c = 2.904 Å, as DFT relaxed it. It started from the Crystallography Open Database's entry 2106407, which PET-MAD relaxed first."], "structure_relaxed_by_PET_MAD": {"cell_angstrom": [[5.946, 0.0, 0.0], [-2.537, 17.658, 0.0], [0.0, 0.0, 31.557]], "elements": ["Ta", "Ta", "Ta", "N", "N", "N", "N", "N", "N", "N", "N", "N", "Ta", "Ta", "Ta", "Ta", "Ta", "Ta", "Ta", "Ta", "Ta", "N", "N", "N", "N", "N", "N", "N", "N", "N", "Ta", "Ta", "Ta", "Ta", "Ta", "Ta", "Ta", "Ta", "Ta", "N", "N", "N", "N", "N", "N", "N", "N", "N", "Ta", "Ta", "Ta", "Ta", "Ta", "Ta", "Ta", "Ta", "Ta", "N", "N", "N", "N", "N", "N", "N", "N", "N", "Ta", "Ta", "Ta", "Ta", "Ta", "Ta", "Ta", "Ta", "Ta", "N", "N", "N", "N", "N", "N", "N", "N", "N", "Ta", "Ta", "Ta", "Ta", "Ta", "Ta", "Sn", "Sn", "Sn", "Sn", "Sn", "Sn", "Sn", "Sn", "Sn", "Sn", "Sn", "Sn", "Sn", "Sn", "Sn", "Sn", "Sn", "Sn", "Sn", "Sn", "Sn", "Sn", "Sn", "Sn", "Sn", "Sn", "Sn", "Sn", "Sn", "Sn", "Sn", "Sn", "Sn", "Sn", "Sn", "Sn", "Sn", "Sn", "Sn", "Sn", "Sn", "Sn", "Sn", "Sn", "Sn", "Sn", "Sn", "Sn"], "positions_angstrom": [[4.178, 4.462, 6.257], [3.333, 10.348, 6.257], [2.487, 16.235, 6.257], [1.261, 1.68, 6.33], [0.416, 7.566, 6.33], [-0.43, 13.452, 6.33], [4.218, 2.735, 5.5], [3.372, 8.621, 5.5], [2.526, 14.507, 5.5], [3.668, 0.062, 6.574], [2.823, 5.948, 6.574], [1.977, 11.834, 6.574], [5.208, 1.657, 6.729], [4.363, 7.543, 6.729], [3.517, 13.429, 6.729], [0.792, 5.702, 6.825], [-0.053, 11.588, 6.825], [-0.899, 17.474, 6.825], [2.24, 2.652, 7.735], [1.394, 8.538, 7.735], [0.549, 14.424, 7.735], [5.058, 5.81, 8.11], [4.213, 11.696, 8.11], [3.367, 17.582, 8.11], [4.017, 1.968, 8.535], [3.172, 7.854, 8.535], [2.326, 13.741, 8.535], [1.384, 4.321, 8.486], [0.539, 10.207, 8.486], [-0.307, 16.093, 8.486], [5.268, 3.783, 8.735], [4.422, 9.669, 8.735], [3.577, 15.555, 8.735], [3.004, 5.746, 8.731], [2.158, 11.632, 8.731], [1.313, 17.519, 8.731], [0.846, 0.976, 9.685], [0.0, 6.862, 9.685], [-0.846, 12.748, 9.685], [3.662, 4.231, 10.145], [2.81, 10.116, 10.141], [1.967, 15.997, 10.139], [2.608, 0.359, 10.457], [1.759, 6.241, 10.446], [0.915, 12.13, 10.456], [-0.007, 2.615, 10.458], [-0.861, 8.502, 10.462], [-1.699, 14.389, 10.469], [1.581, 4.081, 10.661], [0.727, 9.972, 10.668], [-0.111, 15.858, 10.671], [3.827, 2.137, 10.672], [2.968, 8.027, 10.667], [2.133, 13.909, 10.676], [4.519, 5.232, 11.694], [3.678, 11.111, 11.687], [2.845, 16.99, 11.681], [2.279, 2.62, 12.137], [1.411, 8.506, 12.133], [0.585, 14.392, 12.142], [0.376, 4.553, 12.364], [-0.472, 10.447, 12.386], [-1.302, 16.344, 12.395], [4.483, 1.017, 12.385], [3.597, 6.914, 12.378], [2.777, 12.792, 12.394], [0.163, 2.422, 12.608], [-0.707, 8.307, 12.621], [-1.53, 14.199, 12.634], [2.398, 0.496, 12.623], [1.52, 6.385, 12.598], [0.694, 12.265, 12.623], [3.192, 3.698, 13.617], [2.335, 9.558, 13.633], [1.516, 15.45, 13.633], [0.798, 0.901, 13.967], [-0.115, 6.759, 13.922], [-0.919, 12.658, 13.947], [4.94, 2.957, 14.292], [4.091, 8.85, 14.306], [3.263, 14.74, 14.314], [2.163, 5.294, 14.286], [1.368, 11.182, 14.31], [0.581, 17.095, 14.309], [0.059, 4.782, 14.478], [-0.76, 10.652, 14.515], [-1.542, 16.533, 14.544], [4.735, 0.78, 14.513], [3.773, 6.672, 14.523], [2.992, 12.548, 14.535], [4.902, 12.886, 17.021], [4.563, 18.786, 16.957], [5.702, 25.189, 16.856], [7.793, 13.394, 17.007], [1.508, 19.3, 17.137], [2.844, 24.717, 17.067], [6.123, 10.008, 17.115], [5.606, 15.758, 17.015], [7.14, 22.225, 16.872], [9.044, 10.445, 16.935], [2.551, 16.386, 16.952], [4.225, 21.749, 17.137], [3.087, 10.335, 20.079], [2.693, 16.3, 20.034], [3.897, 21.79, 20.047], [6.067, 10.093, 20.037], [5.67, 15.902, 19.973], [6.829, 22.191, 20.145], [4.939, 12.976, 20.084], [4.772, 18.82, 20.082], [5.728, 25.073, 19.865], [7.915, 13.264, 19.967], [7.718, 19.26, 20.064], [2.766, 24.741, 20.069], [5.192, 13.152, 23.124], [5.338, 19.038, 23.124], [5.483, 24.924, 23.124], [8.165, 13.152, 23.124], [2.364, 19.038, 23.124], [2.51, 24.924, 23.124], [5.863, 10.209, 23.124], [6.008, 16.095, 23.124], [6.154, 21.981, 23.124], [8.836, 10.209, 23.124], [3.035, 16.095, 23.124], [3.18, 21.981, 23.124], [3.633, 10.209, 26.057], [3.778, 16.095, 26.057], [3.924, 21.981, 26.057], [6.606, 10.209, 26.057], [6.752, 16.095, 26.057], [6.897, 21.981, 26.057], [4.449, 13.152, 26.057], [4.594, 19.038, 26.057], [4.74, 24.924, 26.057], [7.422, 13.152, 26.057], [7.568, 19.038, 26.057], [1.767, 24.924, 26.057]]}, "structure_relaxed_by_DFT": {"cell_angstrom": [[5.946, 0.0, 0.0], [-2.537, 17.658, 0.0], [0.0, 0.0, 31.557]], "elements": ["Ta", "Ta", "Ta", "N", "N", "N", "N", "N", "N", "N", "N", "N", "Ta", "Ta", "Ta", "Ta", "Ta", "Ta", "Ta", "Ta", "Ta", "N", "N", "N", "N", "N", "N", "N", "N", "N", "Ta", "Ta", "Ta", "Ta", "Ta", "Ta", "Ta", "Ta", "Ta", "N", "N", "N", "N", "N", "N", "N", "N", "N", "Ta", "Ta", "Ta", "Ta", "Ta", "Ta", "Ta", "Ta", "Ta", "N", "N", "N", "N", "N", "N", "N", "N", "N", "Ta", "Ta", "Ta", "Ta", "Ta", "Ta", "Ta", "Ta", "Ta", "N", "N", "N", "N", "N", "N", "N", "N", "N", "Ta", "Ta", "Ta", "Ta", "Ta", "Ta", "Sn", "Sn", "Sn", "Sn", "Sn", "Sn", "Sn", "Sn", "Sn", "Sn", "Sn", "Sn", "Sn", "Sn", "Sn", "Sn", "Sn", "Sn", "Sn", "Sn", "Sn", "Sn", "Sn", "Sn", "Sn", "Sn", "Sn", "Sn", "Sn", "Sn", "Sn", "Sn", "Sn", "Sn", "Sn", "Sn", "Sn", "Sn", "Sn", "Sn", "Sn", "Sn", "Sn", "Sn", "Sn", "Sn", "Sn", "Sn"], "positions_angstrom": [[4.178, 4.462, 6.257], [3.333, 10.348, 6.257], [2.487, 16.235, 6.257], [1.261, 1.68, 6.33], [0.416, 7.566, 6.33], [-0.43, 13.452, 6.33], [4.218, 2.735, 5.5], [3.372, 8.621, 5.5], [2.526, 14.507, 5.5], [3.668, 0.062, 6.574], [2.823, 5.948, 6.574], [1.977, 11.834, 6.574], [5.208, 1.657, 6.729], [4.363, 7.543, 6.729], [3.517, 13.429, 6.729], [0.792, 5.702, 6.825], [-0.053, 11.588, 6.825], [-0.899, 17.474, 6.825], [2.24, 2.652, 7.735], [1.394, 8.538, 7.735], [0.549, 14.424, 7.735], [5.058, 5.81, 8.11], [4.213, 11.696, 8.11], [3.367, 17.582, 8.11], [4.017, 1.968, 8.535], [3.172, 7.854, 8.535], [2.326, 13.741, 8.535], [1.384, 4.321, 8.486], [0.539, 10.207, 8.486], [-0.307, 16.093, 8.486], [5.268, 3.783, 8.735], [4.422, 9.669, 8.735], [3.577, 15.555, 8.735], [3.004, 5.746, 8.731], [2.158, 11.632, 8.731], [1.313, 17.519, 8.731], [0.846, 0.976, 9.685], [0.0, 6.862, 9.685], [-0.846, 12.748, 9.685], [3.645, 4.214, 10.104], [2.801, 10.102, 10.112], [1.96, 15.986, 10.11], [2.614, 0.344, 10.451], [1.765, 6.233, 10.45], [0.921, 12.118, 10.458], [-0.021, 2.618, 10.462], [-0.868, 8.506, 10.471], [-1.708, 14.393, 10.472], [1.57, 4.075, 10.65], [0.724, 9.963, 10.664], [-0.114, 15.847, 10.66], [3.812, 2.127, 10.659], [2.962, 8.016, 10.667], [2.125, 13.898, 10.669], [4.522, 5.234, 11.636], [3.688, 11.116, 11.644], [2.856, 16.996, 11.638], [2.248, 2.585, 12.088], [1.396, 8.474, 12.108], [0.566, 14.359, 12.105], [0.365, 4.561, 12.342], [-0.47, 10.45, 12.369], [-1.304, 16.335, 12.368], [4.478, 1.017, 12.352], [3.606, 6.904, 12.367], [2.783, 12.788, 12.374], [0.14, 2.418, 12.598], [-0.719, 8.306, 12.613], [-1.544, 14.195, 12.615], [2.398, 0.482, 12.602], [1.516, 6.361, 12.595], [0.698, 12.248, 12.616], [3.177, 3.664, 13.558], [2.334, 9.535, 13.601], [1.507, 15.427, 13.583], [0.764, 0.87, 13.924], [-0.116, 6.744, 13.911], [-0.928, 12.641, 13.926], [4.94, 2.954, 14.262], [4.119, 8.85, 14.279], [3.284, 14.741, 14.279], [2.176, 5.286, 14.236], [1.376, 11.19, 14.28], [0.573, 17.098, 14.262], [0.073, 4.759, 14.442], [-0.734, 10.642, 14.485], [-1.521, 16.517, 14.5], [4.708, 0.789, 14.468], [3.78, 6.673, 14.498], [2.988, 12.569, 14.507], [4.999, 12.996, 17.112], [4.892, 18.876, 17.084], [5.581, 25.311, 16.694], [7.905, 13.511, 17.014], [1.841, 19.481, 17.152], [2.744, 24.894, 17.153], [6.1, 10.135, 17.178], [5.688, 15.86, 17.024], [7.178, 22.327, 16.849], [9.031, 10.533, 16.871], [2.62, 16.502, 16.901], [4.269, 21.776, 17.137], [3.037, 10.443, 19.941], [2.782, 16.401, 19.904], [3.857, 21.858, 20.026], [6.009, 10.16, 20.051], [5.752, 15.995, 19.96], [6.781, 22.316, 19.952], [5.134, 13.066, 20.085], [4.962, 18.929, 20.058], [5.809, 25.182, 19.694], [8.113, 13.383, 19.926], [7.887, 19.359, 20.042], [2.852, 24.826, 20.081], [5.241, 13.171, 23.035], [5.387, 19.057, 23.035], [5.532, 24.943, 23.035], [8.215, 13.171, 23.035], [2.414, 19.057, 23.035], [2.559, 24.943, 23.035], [5.912, 10.228, 23.035], [6.058, 16.114, 23.035], [6.203, 22.0, 23.035], [8.885, 10.228, 23.035], [3.084, 16.114, 23.035], [3.23, 22.0, 23.035], [3.682, 10.228, 25.969], [3.828, 16.114, 25.969], [3.973, 22.0, 25.969], [6.655, 10.228, 25.969], [6.801, 16.114, 25.969], [6.946, 22.0, 25.969], [4.498, 13.17, 25.969], [4.644, 19.057, 25.969], [4.789, 24.943, 25.969], [7.471, 13.17, 25.969], [7.617, 19.057, 25.969], [1.816, 24.943, 25.969]]}, "work_of_adhesion_is_capped": "The calculated work to part is larger than the metal's own work of cohesion, so the work of adhesion is the latter. The work to part is the interface's, and a margin of under about 0.1 J/m² doesn't settle which would break first.", "notes_on_the_results": {"warnings": ["The first layer's atoms have moved sideways against one another by 0.6 Å in rms, so that layer has turned or rearranged under the rest of the film, and the results are for that structure. In PET-MAD this placing takes 1.37 J/m² to part, against a median of 1.50 for all 16."]}, "run_times": ["search of a film's placings with PET-MAD (138 atoms): 210 s on 16 vCPUs (AMD EPYC).", "r²SCAN+rVV10 relaxation of a slab, 5 runs (48 to 138 atoms): 69 to 579 s each on 16 vCPUs (AMD EPYC)."]}